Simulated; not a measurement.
{"formula": "LaMnCuGe2", "space_group": "I-4m2", "property": "magnetic moments under pressure", "method": {"name": "r²SCAN, from cells of slightly less and more volume with the shape and atoms relaxed, at 0 K", "program": "dft", "known_error": "In our tests of r²SCAN on three strongly magnetic metals, the net moment's fall with pressure was within 12% of the measured one in two of them, but three times too small in YFe₂, and in 29 crystals whose d ln m/d ln V was 1 or more, another meta-GGA found no magnetic order in half, and typically differed by a factor of two in the rest."}, "notes": ["The remaining notes are on the crystal's structure and ground state.", "r²SCAN can give a metal moments that are too large, or that the real one lacks, and can choose the wrong order."], "structure": {"cell": {"a": 4.232, "c": 10.58}, "sites": [["La", "2a", 0, 0, 0], ["Mn", "2c", 0, 0.5, 0.25], ["Cu", "2d", 0, 0.5, 0.75], ["Ge", "4e", 0, 0, 0.378]], "relaxed_in": "r²SCAN", "starting_structure": "a calculated one from the Materials Project"}, "values": {"log_moment_slope_with_log_volume": 0.41, "hydrostatic_bulk_modulus_GPa": 90.7}, "ground_state": {"method": "r²SCAN", "program": "dft", "energy_above_hull_meV_per_atom": 20, "magnetic_order": "ferromagnetic"}, "notes_on_the_results": {"notes": ["With 2% less and more volume (steps of 0.02 in ln V), and the shape and atoms relaxed, in the same magnetic order, the pressure changes by +1.90 and −1.73 GPa, which is a bulk modulus of 90.7 GPa. Each 1% of volume changes a by 0.31% and c by 0.37%.", "The integral of the spin density's size, which is 0.92 μB per atom, changes by −0.82% when squeezed and by +0.80% when stretched, so d ln m/d ln V is 0.41. The net moment changes by −0.030 and +0.029 μB per formula unit."]}, "run_times": {"this_property": ["r²SCAN relaxation in a fixed cell, 5 runs (5 atoms, 972 k-points, spin-polarised): from 12 s to 22 s (both of those: 3 steps) on 16 vCPUs (AMD EPYC), summing to 81 s."]}}